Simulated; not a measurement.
{"formula": "La6CAs2", "space_group": "P2_1/c", "property": "plasma frequency and Fermi velocity", "method": {"name": "r²SCAN+rVV10", "program": "The DFT code and BoltzTraP2 26.3.1", "known_error": "In our tests on 28 metals, its plasma frequencies missed the measured ones by 13% in the median and were mostly too high, most of all in the magnets Fe and FeSn, at 1.7 and 2.6 times the measured."}, "notes": ["BoltzTraP2 interpolated the bands from 314 irreducible k-points. The sums over the Fermi surface are at 300 K, without spin–orbit coupling. The plasma frequency is Drude's, unscreened. All electrons are taken to have one mean free path λ, which isn't calculated. Correlations that make electrons heavier are left out.", "These are the figures of the magnetic order that is given, and can change much with that order."], "values": {"plasma_frequency_eV": 1.09, "rms_fermi_velocity_1e5_m_per_s": 1.6, "resistivity_times_mean_free_path_1e-16_ohm_m2": 69.3, "lowest_plasma_frequency_eV": 0.92, "highest_plasma_frequency_eV": 1.24, "resistivity_times_mean_free_path_along_best_axis_1e-16_ohm_m2": 54.9, "resistivity_times_mean_free_path_along_worst_axis_1e-16_ohm_m2": 89.4}, "structure": {"cell": {"a": 6.616, "b": 7.934, "c": 11.763, "beta": 122.51}, "sites": [["La", "4e", 0.1199, 0.0279, 0.2496], ["La", "4e", 0.1895, 0.7003, 0.0498], ["La", "4e", 0.3805, 0.1681, 0.0458], ["C", "2a", 0, 0, 0], ["As", "4e", 0.3236, 0.1171, 0.7483]], "relaxed_in": "r²SCAN+rVV10", "starting_structure": "a calculated one from the Alexandria database"}, "ground_state": {"method": "r²SCAN+rVV10", "program": "dft", "energy_above_hull_meV_per_atom": null, "magnetic_order": "antiferromagnetic"}, "notes_on_the_results": {"notes": ["The plasma frequency is 1.24 eV at 14° from the normal to the bc plane, 1.10 along b and 0.92 at 14° from c, with a root mean square of 1.09. On their own k-mesh, these sums have 0.52 states per eV and atom at the Fermi level.", "The resistivity times λ is 54.9 × 10⁻¹⁶ Ω m² at 12° from the normal to the bc plane, 72.2 along b and 89.4 at 12° from c, with a harmonic mean of 69.3.", "The remaining notes are on the crystal's structure and ground state.", "Each spin is spread over several atoms or lies between them. The spin density's absolute value adds up to 2.72 μB per formula unit, and the moments within atomic spheres, without their signs, to 0.07. The state that counts as parallel spins has a net moment of 0.78 μB per formula unit, though part of that state's own spin density is opposed, so that its absolute value adds up to 2.49. DFT often gives a metal weak moments that the real one lacks, so this one's may not be real."]}, "run_times": {"this_property": ["r²SCAN+rVV10 single point with band energies, 5 runs (18 atoms, 180 k-points, spin-polarised): from 7.9 min (bands at 314 k-points) to 15 min (bands at 320 k-points) on 16 vCPUs (Intel Xeon), summing to 49 min.", "BoltzTraP2, band interpolation and Boltzmann transport, 3 runs (18 atoms, 18 bands): from 3 s (314 irreducible k-points) to 4 s (124 irreducible k-points) on 16 vCPUs, summing to 11 s.", "Together these used 13 vCPU-hours."]}}